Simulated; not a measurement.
{"formula": "Cu4Au4Zn3", "space_group": "Immm", "property": "plasma frequency and Fermi velocity", "method": {"name": "r²SCAN", "program": "The DFT code and BoltzTraP2 26.3.1", "known_error": "In our tests on 28 metals, its plasma frequencies missed the measured ones by 13% in the median and were mostly too high, most of all in the magnets Fe and FeSn, at 1.7 and 2.6 times the measured."}, "notes": ["BoltzTraP2 interpolated the bands from 4491 irreducible k-points. The sums over the Fermi surface are at 300 K, without spin–orbit coupling. The plasma frequency is Drude's, unscreened. All electrons are taken to have one mean free path λ, which isn't calculated. Correlations that make electrons heavier are left out."], "values": {"plasma_frequency_eV": 7.85, "rms_fermi_velocity_1e5_m_per_s": 11.2, "resistivity_times_mean_free_path_1e-16_ohm_m2": 9.13, "lowest_plasma_frequency_eV": 7.35, "highest_plasma_frequency_eV": 8.24, "resistivity_times_mean_free_path_along_best_axis_1e-16_ohm_m2": 8.06, "resistivity_times_mean_free_path_along_worst_axis_1e-16_ohm_m2": 10.8}, "structure": {"cell": {"a": 2.941, "b": 3.362, "c": 31.73}, "sites": [["Cu", "4i", 0, 0, 0.096], ["Cu", "4i", 0, 0, 0.2685], ["Au", "4i", 0, 0, 0.1834], ["Au", "4i", 0, 0, 0.4517], ["Zn", "2a", 0, 0, 0], ["Zn", "4i", 0, 0, 0.3644]], "relaxed_in": "r²SCAN", "starting_structure": "a calculated one from the Alexandria database"}, "ground_state": {"method": "r²SCAN", "program": "dft", "energy_above_hull_meV_per_atom": 16, "magnetic_order": "none"}, "notes_on_the_results": {"notes": ["The plasma frequency is 8.24 eV along a, 7.93 along b and 7.35 along c, with a root mean square of 7.85. On their own k-mesh, these sums have 0.27 states per eV and atom at the Fermi level.", "The resistivity times λ is 8.06 × 10⁻¹⁶ Ω m² along a, 8.95 along b and 10.8 along c, with a harmonic mean of 9.13."]}, "run_times": {"this_property": ["r²SCAN single point with band energies, 15 runs (11 atoms, 320 k-points): from 14 s (bands at 108 k-points) to 61 s (bands at 748 k-points) on 16 vCPUs, summing to 8.4 min.", "BoltzTraP2, band interpolation and Boltzmann transport, 4 runs (11 atoms): from 10 s (9 bands, 651 irreducible k-points) to 26 s (8 bands, 1,587 irreducible k-points) on 4 vCPUs (AMD EPYC), summing to 73 s.", "BoltzTraP2, band interpolation and Boltzmann transport (11 atoms, 9 bands, 4,491 irreducible k-points): 2.5 min on 32 vCPUs (AMD EPYC).", "Together these used 3.7 vCPU-hours."]}}